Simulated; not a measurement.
{"fragment": "BO", "formula": "BO", "face": "Rh(211)", "about": "Part of a survey of atoms and small clusters of C, B, Si and P, some with N or O, which a precursor or co-reactant might leave in the thermal atomic layer deposition of Rh on itself. The slab was cut from the crystal at rev-vdW-DF2's lattice (a = 3.811 Å), and is 8.4 Å thick, with its lowest 50% of atoms held. It has (111) terraces three atoms wide, between (100) steps. In rev-vdW-DF2's tests of this slab with Cl, CO and an adatom, a finer k-mesh than the energies' moved an energy of adsorption by up to 0.02 eV (1.3%), a wider cell (where the site was the same) by 0.006 eV (0.4%), and more held layers by 0.03 eV (1.7%), where the percentages are of those energies' mean size. The clean slab has no moment in rev-vdW-DF2, but r²SCAN+rVV10 has a magnetic state that is 2 meV an atom lower, which isn't used.", "method": "Plane-wave PAW DFT. rev-vdW-DF2 made the structures and vibrations, from starts that learned potentials proposed, and r²SCAN+rVV10, optB88-vdW and RPBE are single points on those structures. optB88-vdW is close kin to rev-vdW-DF2, so their agreement shows little, and RPBE has no dispersion, so it binds large fragments too weakly. A star marks what is adsorbed. Each fragment is alone in its cell on a clean face, where a film that grows is crowded and rough. Energies are electronic, with no zero-point energy unless they say so. The slab is Rh72, with its lowest 36 atoms held, in a cell of 1.07 nm² by 22.5 Å, with a dipole correction. Its k-mesh is 2×2 shifted for structures and 3×3 for energies, which are extrapolated from a Gaussian smearing of 0.2 eV. Each energy had a search for lower electronic states. rev-vdW-DF2's also tested for a magnet, and the other methods have spin only where it found one. Free molecules and solids were relaxed in rev-vdW-DF2 too, in cells and meshes of their own, and each method has one cutoff for them and the slab. Atoms count as bonded within 1.22 times the sum of their covalent radii plus 0.1 Å, and hollows of different stacking aren't told apart. Wavenumbers are with the slab held still, so by the reduced mass the stretch of a bond to one of its atoms is too low, by up to about half where that atom is much the lighter.", "search": "The learned potential PET-MAD relaxed 40 starts, which were made by docking it at random sites. It then tried 16 changes to the lowest. Another learned potential relaxed 48 more starts. DFT relaxed 2 of the proposed structures.", "known_errors": ["Against 9 binding energies of H, O and small molecules on Ru, Rh and Ir, derived from measurements, the mean absolute error was 0.33 eV (29% of the mean size) in rev-vdW-DF2, 0.49 (43%) in r²SCAN+rVV10, 0.33 (29%) in optB88-vdW and 0.29 (25%) in RPBE. In rev-vdW-DF2, all of them were too strong. RPBE's error is mostly that of NH₃ and two alkanes, which it binds too weakly or not at all. In rev-vdW-DF2, 7 differences between them of over 0.2 eV (0.61 on average) were 25% off, and 100% had the right sign. So rev-vdW-DF2 missed our pass mark (0.2 eV and 25%, with differences under 50% off and 85% right in sign). Trends between faces are barely tested. No measured case had a halogen, a precursor or a large ligand, or was on Mo or a compound.", "No measured case had B, Si, P, a bare cluster or a C–C scission, and the error in an energy of formation grows with each atom.", "A random 75 early fragments were searched again, about three times as hard and from another seed. In rev-vdW-DF2 that found a state over 0.1 eV lower (3% of a mean formation energy) in 6 of them, by at most 0.8 eV. The larger ones among them had had about 50 to 65 starts on PET-MAD, where later ones have 112."], "formation_energy_eV": {"reaction": "BH3(g) + H2O(g) → BO* + 2.5 H2(g)", "rev-vdW-DF2": -2.91, "r²SCAN+rVV10": -3.08, "optB88-vdW": -2.83, "RPBE": -2.24, "range": "0.84 eV, 30% of their mean size (0.25 eV without RPBE)", "signs": "agree"}, "in_rev-vdW-DF2": {"bonded": "B to 3 Rh; O to 2 Rh", "bonds_to_the_slab_Å": {"B1–Rh(s)": [2.13, 2.13, 2.19], "O2–Rh(s)": [2.21, 2.21]}, "own_bonds_Å": {"B1–O2": 1.33}, "bader_charge_e": -0.25, "bader_charges_e": {"B1": 1.04, "O2": -1.29}, "work_function_eV": {"clean": 5.15, "with_it": 5.31}, "d_band_centre_of_the_bonded_atoms_when_clean_eV": -1.76, "largest_move_of_a_slab_atom_Å": 0.14, "wavenumbers_cm-1": "216 231 284 336 412 1220", "poses_and_their_eV_above_it_on_the_structures_mesh": [["B to 3 Rh; O to 2 Rh", 0.0], ["B to 4 Rh; O to 1 Rh", 0.36]], "structure_Å": "B1 0.00 0.00 0.20; O2 -0.60 -0.73 1.14; Rh(s) 1.03 -0.94 -1.41; Rh(s) -1.13 0.82 -1.41; Rh(s) 1.30 1.59 -0.59; Rh(s) -2.53 -0.92 0.06; Rh(s) -0.40 -2.66 0.06"}, "run_times": ["a search for a fragment's poses with the learned potential PET-MAD (74 atoms): 333 s on 16 vCPUs (Intel Xeon).", "relaxations with a learned potential, and not DFT (74 atoms): 9 s on one shared H100.", "rev-vdW-DF2 relaxation of a slab, 3 runs (72 to 74 atoms): 34 to 93 s each on 16 vCPUs (AMD EPYC, Intel Xeon).", "rev-vdW-DF2 single point on a slab, with a search for lower electronic states, 3 runs (72 to 74 atoms): 15 to 535 s each on 16 vCPUs (AMD EPYC).", "r²SCAN+rVV10 single point on a slab, with a search for lower electronic states, 2 runs (72 to 74 atoms): 139 to 157 s each on 16 vCPUs (AMD EPYC).", "optB88-vdW single point on a slab, with a search for lower electronic states, 2 runs (72 to 74 atoms): 33 to 53 s each on 16 vCPUs (AMD EPYC).", "RPBE single point on a slab, with a search for lower electronic states, 2 runs (72 to 74 atoms): 38 to 55 s each on 16 vCPUs (AMD EPYC).", "rev-vdW-DF2 force constants of an adsorbate by finite differences in the DFT code (74 atoms): 204 s on 16 vCPUs (AMD EPYC)."]}